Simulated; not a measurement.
{"formula": "NpTe2Br2", "space_group": "C2/m", "property": "effective masses", "method": {"name": "r²SCAN+rVV10 without spin–orbit coupling or phonons, as the bare bands' conductivity masses, averaged over each edge's carriers at 300 K", "program": "The DFT code and BoltzTraP2 26.3.1", "known_error": "We have no test on magnets or on f bands, whose masses depend strongly on the functional."}, "notes": ["The layers lie in the ab plane.", "A carrier's mass is the harmonic mean over directions.", "The distance to the next band is the least at one k-point, among the states within 0.1 eV of the edge.", "The masses are averaged over magnetic domains.", "The moments are held in their order, which a real crystal may have lost at 300 K. Another order, even of nearly the same energy, can halve or double a heavy mass.", "In reality an actinide's 5f bands are much changed by spin–orbit coupling and by correlation, which are left out, so the figures for any edge that is made of them are only a rough guide.", "Coordinates of k are in the reciprocal axes of the conventional cell.", "The remaining notes are on the crystal's structure and ground state.", "A partly filled 5f shell has several states in r²SCAN, and a calculation can end in one that is up to 0.1 eV per atom above the lowest, with another gap and another ranking of the magnetic orders.", "The ground state's moments on neptunium are the spins alone, without the orbital moments that spin–orbit coupling brings. The real moments on neptunium, and their order, may be quite different, or they may vanish.", "r²SCAN puts the filled 5f levels of neptunium too high and the empty ones too low, so the real gap may be much wider than r²SCAN's, as it was by 1.5 to 2 eV in our tests of three dioxides.", "r²SCAN+rVV10 can choose the wrong magnetic order, or give one to a crystal that really has none."], "caution": "Some of these results are doubtful; see the notes after them.", "structure": {"cell": {"a": 7.204, "b": 14.483, "c": 7.317, "beta": 114.9}, "sites": [["Np", "4g", 0, 0.1555, 0], ["Te", "4i", 0.1326, 0, 0.348], ["Te", "4i", 0.3532, 0, 0.1304], ["Br", "8j", 0.2147, 0.2115, 0.7496]], "relaxed_in": "r²SCAN+rVV10", "starting_structure": "a calculated one from the Alexandria database"}, "values": {"electron_mass_mₑ": 0.99, "electron_masses_by_direction_mₑ": {"at 5° from [101]": 0.39, "along b": 2.6, "at 6° from [10−1]": 10}, "electron_mass_within_layers_mₑ": 2.0, "electron_density_of_states_mass_mₑ": 2.3, "effective_density_of_conduction_states_at_300_K_per_cm3": 8.7e+19, "conduction_bottom_at": "zone-boundary point k = (0, 1, 0.5)", "distance_to_the_next_conduction_band_of_its_spin_eV": 0.59, "hole_mass_mₑ": 2.7, "hole_masses_by_direction_mₑ": {"at 2° from [101]": 1.3, "at 3° from [10−1]": 5.0, "along b": 7.6}, "hole_mass_within_layers_mₑ": 4.2, "hole_density_of_states_mass_mₑ": 4.0, "effective_density_of_valence_states_at_300_K_per_cm3": 2e+20, "valence_top_at": "zone-boundary point k = (0.5, 0.5, −0.5)", "distance_to_the_next_valence_band_of_its_spin_eV": 0.19}, "ground_state": {"method": "r²SCAN+rVV10", "program": "dft", "energy_above_hull_meV_per_atom": 113, "magnetic_order": "antiferromagnetic"}, "notes_on_the_results": {"notes": ["The gap of these bands, 0.19 eV, is well under HSE06's, 0.50, so their edges may be other states than the real ones, or have other shapes.", "The remaining notes are on the crystal's structure and ground state.", "A distortion to a lower symmetry strains the crystal by up to 0.3% and shifts atoms by up to 0.05 Å, which is averaged out in the structure that is given."]}, "run_times": {"this_property": ["r²SCAN+rVV10 single point with band energies, 5 runs (10 atoms, 5×5×5 k-mesh, spin-polarised): from 7.7 min (bands at 92 k-points) to 9.5 min (bands at 260 k-points) on 16 vCPUs (Intel Xeon), summing to 44 min.", "BoltzTraP2, band interpolation and Boltzmann transport (10 atoms, 8 bands, 608 irreducible k-points): 7 s on 4 vCPUs (AMD EPYC).", "Together these used 12 vCPU-hours."]}}